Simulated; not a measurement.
{"formula": "Ca2AlTiO6", "space_group": "P2_1/c", "property": "band gap", "method": {"name": "HSE06, without phonons or spin–orbit coupling", "program": "dft", "known_error": "In our tests HSE06 and r²SCAN disagreed on which magnets are half-metals, as on Co₂MnSi and Co₂FeSi, and we have no test of one spin's gap against measurement."}, "notes": ["HSE06 exaggerates a metal's splitting of the spins, and can make a half-metal of one that really has no such gap, or no moments.", "The calculation keeps the crystal's symmetry, so it could miss a gap that needs orbitals or charges to order, or atoms to pair.", "The remaining notes are on the crystal's structure and ground state.", "r²SCAN can give a metal moments that are too large, or that the real one lacks, and can choose the wrong order."], "caution": "The crystal's structure or ground state is in some doubt; see the notes after the results.", "values": {"band_gap_eV": 0.0, "gap_of_one_spin_eV": 5.37, "sizes_of_the_largest_moments_within_atomic_spheres_μB": {"O": 0.18}}, "structure": {"cell": {"a": 5.326, "b": 5.352, "c": 9.234, "beta": 125.18}, "sites": [["Ca", "4e", 0.2453, 0.0243, 0.7496], ["Al", "2a", 0, 0, 0], ["Ti", "2d", 0.5, 0, 0.5], ["O", "4e", 0.1888, 0.225, 0.4723], ["O", "4e", 0.2481, 0.7176, 0.4725], ["O", "4e", 0.2996, 0.0092, 0.246]], "relaxed_in": "r²SCAN", "starting_structure": "a calculated one from the Alexandria database"}, "ground_state": {"method": "r²SCAN", "program": "dft", "energy_above_hull_meV_per_atom": 78, "band_gap_eV": 0.0, "magnetic_order": "ferromagnetic"}, "notes_on_the_results": {"notes": ["It is a half-metal in HSE06: the majority spin has a gap of 5.37 eV, with the Fermi level about 0.6 eV above the gap's lower edge.", "In r²SCAN it is a half-metal too.", "The remaining notes are on the crystal's structure and ground state.", "The crystal's carriers and moments are those of holes in its anions' p bands. A functional without exact exchange spreads such holes too far, and so can a hybrid on the same symmetric structure. A real crystal would probably trap them, on single anions or in bonds between two, and not be a magnetic metal."]}, "run_times": {"this_property": ["HSE06 single point with band energies (20 atoms, 64 k-points, bands at 8 k-points, spin-polarised): 98 s on 16 vCPUs (Intel Xeon).", "PBEsol+U single point (20 atoms, 12 k-points, spin-polarised): 9 s on 4 vCPUs (Intel Xeon).", "HSE06 single point (20 atoms, 64 k-points, spin-polarised): 78 s on 16 vCPUs (Intel Xeon).", "Together these used 48 vCPU-minutes."]}}